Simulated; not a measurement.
{"step": "AlClI* → AlI* + Cl*", "face": "Al₃Ti(110)", "about": "Part of a network of reactions for the thermal atomic layer deposition of Al3Ti on itself. The slab was cut from the crystal at rev-vdW-DF2's lattice (a = 3.833, c = 8.610 Å), and is 8.1 Å thick, with its lowest 57% of atoms held and Al outermost. In rev-vdW-DF2 it had the lowest surface energy of 23 endings of 9 low-index faces that aren't polar, each in its smallest cell, at chemical potentials midway between those of the film's equilibria with its two neighbouring solids. In rev-vdW-DF2's tests of this slab with Cl, CO and an adatom, a finer k-mesh than the energies' moved an energy of adsorption by up to 0.03 eV (1.9%), a wider cell (where the site was the same) by 0.007 eV (0.5%), and more held layers by 0.07 eV (4.5%), where the percentages are of those energies' mean size.", "method": "Plane-wave PAW DFT in our DFT code. rev-vdW-DF2 made the structures and vibrations, from starts that learned potentials proposed, and r²SCAN+rVV10, optB88-vdW and RPBE are single points on those structures. optB88-vdW is close kin to rev-vdW-DF2, so their agreement shows little, and RPBE has no dispersion, so it binds large fragments too weakly. A star marks what is adsorbed. Each fragment is alone in its cell on a clean face, where a film that grows is crowded and rough. Energies are electronic, with no zero-point energy unless they say so. The slab is Al66Ti18, with its lowest 48 atoms held, in a cell of 1.40 nm² by 25 Å, with a dipole correction. Its k-mesh is 2×2 shifted for structures and 3×3 shifted for energies, which are extrapolated from a Gaussian smearing of 0.2 eV. Each energy had a search for lower electronic states. rev-vdW-DF2's also tested for a magnet, and the other methods have spin only where it found one. Wavenumbers are with the slab held still, so by the reduced mass the stretch of a bond to one of its atoms is too low, by up to about half where that atom is much the lighter. Reactants and products are each at their lowest found, and apart, from runs that aren't among those timed here. Atoms count as bonded within 1.22 times the sum of their covalent radii plus 0.1 Å, and hollows of different stacking aren't told apart.", "search": "The learned potential PET-MAD began 18 scans and 40 guesses with the bonds half made, and refined the lowest, which it also tried at 24 other places. Another learned potential climbed from 32 copies of the lowest tops. DFT tried 2 of the lowest paths, and a lower one may exist. Moves between sites and conformers are taken to be faster than the step. One calculator jumped between all these structures, which is the likely cause of any warning on its trajectory's energy.", "known_errors": ["Against 15 barriers of small molecules on Ru, Rh, Ir and NiAl, derived from measurements (three are those of functionals that match molecular beams, one of them RPBE), the mean absolute error was 0.41 eV (46% of the mean size) in rev-vdW-DF2, 0.50 (55%) in r²SCAN+rVV10, 0.35 (39%) in optB88-vdW and 0.16 (18%) in RPBE. On average rev-vdW-DF2 put the 7 from the gas 0.56 eV (77%) too low, the 5 splittings on the surface 0.29 eV (31%) too low and the 3 recombinations 0.28 eV (22%) too high. In rev-vdW-DF2, 29 differences between them of over 0.2 eV (0.87 on average) were 58% off, and 86% had the right sign. So rev-vdW-DF2 missed our pass mark (0.2 eV and 25%, with differences under 50% off and 85% right in sign). RPBE met it. Trends between faces are barely tested. No measured case had a halogen, a precursor or a large ligand, or was on Mo or a silicide.", "In all 26 whole reactions that were checked against tabulated enthalpies (of metal halides, carbonyls and RuO₄), all four methods put the way from the gaseous precursor to the film too far uphill, by a mean 1.6 to 1.9 eV a molecule (47% to 57% of the mean size). Their spread doesn't show this error, and how it's shared among the steps is unknown.", "A random 162 steps were searched again on PET-MAD alone, about three times as hard and from another seed. In rev-vdW-DF2 its top was over 0.1 eV lower (about 14% of a typical barrier) in 24, and that much higher in 11. Only 10 of the lower ones were converged saddles that lead to the products, and those were at most 0.5 eV lower.", "As a test of the program alone, VASP made r²SCAN+rVV10 single points on the same structures for 1099 steps of smaller fragments without spin. Its barriers differed from our DFT code's by a mean 0.004 eV (0.6% of their mean size), and by at most 0.03."], "outcome": "The top is a saddle that was converged on DFT's forces, with a negative curvature along its mode. DFT relaxations from its two sides gave the structures before and after it. Those could stop at 0.05 eV/Å, so either may be a shelf and no true minimum.", "top_above_the_reactants_eV": {"rev-vdW-DF2": 0.41, "r²SCAN+rVV10": 0.45, "optB88-vdW": 0.4, "RPBE": 0.37, "range": "0.08 eV, 20% of their mean size (0.05 eV without RPBE)"}, "reaction_energy_eV": {"rev-vdW-DF2": 0.39, "r²SCAN+rVV10": 0.4, "optB88-vdW": 0.38, "RPBE": 0.29, "range": "0.11 eV, 30% of their mean size (0.02 eV without RPBE)", "signs": "agree"}, "rates": {"about": "By transition-state theory, at kT/h over the highest in free energy of the top and the two sides, with no tunnelling, diffusion or count of equivalent paths. Where two fragments meet, a constant is per site, and is to be multiplied by both coverages. The adsorbate's atoms vibrate harmonically on a rigid slab, with imaginary modes and those under 50 cm⁻¹ raised to that, which understates the entropy of what is loosely bound.", "°C": [200, 300, 400], "forward": {"rev-vdW-DF2_zero_point_change_to_the_top_eV": -0.01, "rev-vdW-DF2_prefactor_over_the_top_at_300_°C_per_s": "3.5e+12", "log10_rate_constant_per_s": {"rev-vdW-DF2": [8.2, 9.0, 9.5], "r²SCAN+rVV10": [7.8, 8.7, 9.3], "optB88-vdW": [8.4, 9.1, 9.7], "RPBE": [8.7, 9.4, 9.8], "range": [0.9, 0.7, 0.5], "range_without_RPBE": [0.6, 0.4, 0.4]}}, "backward": {"rev-vdW-DF2_zero_point_change_to_the_top_eV": 0.0, "rev-vdW-DF2_prefactor_over_the_top_at_300_°C_per_s": "2.6e+12", "log10_rate_constant_per_s": {"rev-vdW-DF2": [12.2, 12.3, 12.3], "r²SCAN+rVV10": [11.9, 12.0, 12.0], "optB88-vdW": [12.3, 12.3, 12.3], "RPBE": [11.6, 11.8, 11.9], "range": [0.7, 0.5, 0.4], "range_without_RPBE": [0.4, 0.3, 0.3]}}}, "in_rev-vdW-DF2": {"apart": {"AlClI*": "Al to 4 Al and 1 Ti; Cl to 1 Al; I to 1 Al", "AlI*": "Al to 4 Al and 1 Ti", "Cl*": "Cl to 2 Al"}, "along_the_path": {"before": {"eV_against_the_top_on_the_structures_mesh": -0.41, "parting_Al1–Cl2_Å": 2.26, "bonded": "Al to 4 Al and 1 Ti; Cl to 1 Al; I to 1 Al"}, "top": {"eV_against_the_top_on_the_structures_mesh": 0.0, "parting_Al1–Cl2_Å": 3.26, "bonded": "Al to 4 Al and 1 Ti; Cl to 2 Al"}, "after": {"eV_against_the_top_on_the_structures_mesh": -0.05, "parting_Al1–Cl2_Å": 3.71, "bonded": "Al to 4 Al and 1 Ti; Cl to 2 Al"}}, "at_the_top": {"bonds_to_the_slab_Å": {"Al1–Ti(s)": [2.54], "Al1–Al(s)": [2.84, 2.87, 2.93, 2.96], "Cl2–Al(s)": [2.28, 2.84]}, "own_bonds_Å": {"Al1–I3": 2.5}, "bader_charge_e": -1.01, "bader_charges_e": {"Al1": 0.51, "Cl2": -0.83, "I3": -0.69}, "work_function_eV": {"clean": 4.3, "with_it": 4.67}, "d_band_centre_of_the_bonded_atoms_when_clean_eV": 1.23, "largest_move_of_a_slab_atom_Å": 0.1, "wavenumbers_cm-1": "65i 15 26 57 79 117 172 243 403", "structure_Å": "Al1 0.00 0.00 1.26; Cl2 2.42 -1.99 2.16; I3 -0.70 0.27 3.64; Ti(s) 0.15 -0.04 -1.28; Al(s) 1.54 2.14 -0.01; Al(s) -1.25 -2.24 -0.02; Al(s) -1.26 2.19 -0.04; Al(s) 1.53 -2.24 0.07; Al(s) 4.26 -2.19 0.00"}}, "run_times": ["a search for a fragment's poses with the learned potential PET-MAD (87 atoms): 740 s on 16 vCPUs (Intel Xeon).", "a search for a step's saddles with the learned potential PET-MAD (87 atoms): 631 s on 16 vCPUs (Intel Xeon).", "rev-vdW-DF2 search for a saddle and its ends in our DFT code, with the learned potential PET-MAD choosing the steps (87 atoms): 1,879 s on 16 vCPUs (Intel Xeon).", "rev-vdW-DF2 relaxation of a slab in our DFT code (84 atoms): 22 s on 16 vCPUs (AMD EPYC).", "rev-vdW-DF2 single point on a slab in our DFT code, with a search for lower electronic states, 3 runs (84 to 87 atoms): 16 to 760 s each on 16 vCPUs (AMD EPYC, Intel Xeon).", "r²SCAN+rVV10 single point on a slab in our DFT code, with a search for lower electronic states, 2 runs (84 to 87 atoms): 87 to 112 s each on 16 vCPUs (AMD EPYC).", "optB88-vdW single point on a slab in our DFT code, with a search for lower electronic states, 2 runs (84 to 87 atoms): 23 to 53 s each on 16 vCPUs (AMD EPYC, Intel Xeon).", "RPBE single point on a slab in our DFT code, with a search for lower electronic states, 2 runs (84 to 87 atoms): 21 to 68 s each on 16 vCPUs (AMD EPYC, Intel Xeon).", "searches for saddles and their ends with a learned potential, and not DFT (87 atoms): 30 s on one shared H100.", "rev-vdW-DF2 force constants of an adsorbate by finite differences in our DFT code (87 atoms): 255 s on 16 vCPUs (AMD EPYC)."]}